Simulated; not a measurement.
{"formula": "LaCu3Pd4O12", "space_group": "Im-3", "property": "magnetic ground state among collinear orders", "method": {"name": "r²SCAN+U (U = 3 eV on Cu)", "program": "dft", "known_error": "It can choose the wrong order, or give one to a crystal that really has none, and on three antiferromagnets of divalent Cu in our tests, r²SCAN with a U made the strongest coupling 1.3 to 1.9 times the measured one. Its competing phases and elements may have used any of our builds. Put on one zero, their energies agreed within 0.13 meV per atom in nine of ten, but about one magnetic run in fifty ended in another state."}, "notes": ["The moments are spins alone, and a site's is that within a sphere whose radius is about 0.4 of its atom's shortest bond."], "caution": "Some of these results are doubtful; see the notes after them.", "values": {"magnetic_order": "ferromagnetic", "kind_of_order_is_decided_in_this_method": false, "net_moment_μB_per_formula_unit": 3.19, "magnetisation_T": 0.17, "site_moments_μB": {"Cu": 0.64, "Pd": 0.09, "O": 0.07}, "spin_polarisation_at_fermi_level_percent": -5, "list_of_orders": [{"order": "parallel spins", "energy_meV_per_magnetic_atom": 0}, {"order": "spins opposed in all of the Cu–Cu pairs at 3.77 Å", "energy_meV_per_magnetic_atom": 2.1}, {"order": "spins opposed in 1/3 of the Cu–Cu pairs at 3.77 Å", "energy_meV_per_magnetic_atom": 2.4}, {"order": "spins opposed in 2/3 of the Cu–Cu pairs at 3.77 Å", "energy_meV_per_magnetic_atom": 4.0}]}, "structure": {"cell": {"a": 7.539}, "sites": [["La", "2a", 0, 0, 0], ["Cu", "6b", 0, 0.5, 0.5], ["Pd", "8c", 0.25, 0.25, 0.25], ["O", "24g", 0, 0.1701, 0.3063]], "relaxed_in": "r²SCAN+U (U = 3 eV on Cu)", "starting_structure": "a calculated one from the Alexandria database"}, "ground_state": {"method": "r²SCAN+U", "program": "dft", "energy_above_hull_meV_per_atom": 0}, "notes_on_the_results": {"notes": ["By their coarse meshes of k-points, the list's energies can be several meV off.", "The polarisation is averaged over about 0.1 eV, and is negative since it favours the minority spin.", "The magnetic order is undecided, since the lowest states are too close to rank with confidence. One of them has opposed spins and no net moment, and the values are for another.", "This is the lowest state found from nine collinear starts. The list's distances and energies, per Cu, are from rougher runs with fewer k-points, on the structure relaxed from parallel spins. With the full k-points, and relaxed only where that promised a gain, the best other state lies 2.4 meV per Cu higher. The list leaves out the state without moments, which lies at +292.", "The electrons with a U may settle in several states, and this is the lowest that a search found in this cell.", "The crystal comes out as a metal with its U, which suits insulators: a U favours moments, and an order of charges or orbitals that would open a gap can be missed."]}}